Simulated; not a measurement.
{"formula": "CsLiSnBr6", "space_group": "P312", "property": "Mössbauer parameters", "of": {"nucleus": "119Sn"}, "method": {"name": "r²SCAN+rVV10", "program": "dft", "known_error": "In our tests its isomer shifts missed 27 measured ones by 0.12 mm/s on average, and its splittings were typically a quarter off, and too large for tin(II)."}, "notes": ["The parameters are for atoms at rest. Velocities are for the γ ray of 23.87 keV. The splitting has the sign of eQVzz, for the excited level's tabulated quadrupole moment Q of −132 mb (Stone, IAEA, INDC(NDS)-0833, 2021).", "The isomer shift is against CaSnO₃ or SnO₂, from the density at the nucleus by a straight line that is fitted to the measured shifts of 27 sites. How well it ranks similar crystals hasn't been tested.", "Spin–orbit coupling is left out, which can move the gradients at and beside Sn. In our tests it moved some heavy elements' by next to nothing, and Bi's in Bi₂Se₃ by over half.", "The remaining notes are on the crystal's structure and ground state.", "The gap of a halide in r²SCAN+rVV10 is typically 25 to 35% too narrow, by our tests."], "structure": {"cell": {"a": 6.845, "c": 8.153}, "sites": [["Cs", "1a", 0, 0, 0], ["Li", "1d", "1/3", "2/3", 0.5], ["Sn", "1f", "2/3", "1/3", 0.5], ["Br", "6l", 0.3662, 0.0091, 0.6856]], "relaxed_in": "r²SCAN+rVV10", "starting_structure": "a calculated one from the Alexandria database"}, "values": {"sites": {"Sn": {"isomer_shift_mm_per_s": 1.04, "quadrupole_splitting_mm_per_s": 0.03, "Vzz_1e21_V_per_m2": -0.41, "asymmetry": 0, "Vzz_axis": "along c"}}}, "ground_state": {"method": "r²SCAN+rVV10", "program": "dft", "energy_above_hull_meV_per_atom": 74, "magnetic_order": "none"}, "notes_on_the_results": {"notes": ["By Löwdin's projections, Sn's valence shell holds 1.17 s and 1.88 p electrons, of which the p orbital along the axis of Vzz holds 0.63 electrons, and the two across it 0.63 each on average. These counts move charge from anions to cations, so they compare only between sites with like neighbours, and to about 0.03 electron. In our tests an imbalance of under 0.2 electron followed the gradient poorly. In a few test crystals an s electron was worth about +3.6 mm/s of shift, and a p electron −0.4."]}, "run_times": {"this_property": ["r²SCAN+rVV10 single point with electric field gradients (9 atoms, 150 k-points): 32 s on 4 vCPUs (Intel Xeon).", "r²SCAN+rVV10 single point (9 atoms, 150 k-points): 37 s on 4 vCPUs (Intel Xeon).", "Together these used 4.6 vCPU-minutes."]}}